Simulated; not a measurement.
{"formula": "IrSbTe", "space_group": "P2_13", "property": "point defect", "of": {"defect": "Br on Te's site"}, "method": {"name": "r²SCAN supercell at one k-point, searched from several starting structures in PBEsol, corrected for its size, and set against HSE06's band edges", "program": "VASP 6.6.1, with our DFT code for the band edges and the permittivity, and pydefect 0.10.1 for the correction", "known_error": "Twenty donors' levels were 0.15 eV from measured ones on average, but the seven deeper than 0.1 eV were 0.4 off and the worst 1.4; formation energies were 0.5 eV off for Schottky and Frenkel pairs, nearly all in halides, and a like calculation of neutral oxygen vacancies was 0.8 eV off."}, "notes": ["Charges from +1 to −1 were calculated, in a supercell of 48 atoms whose images lie 11.2 Å apart. There, at one mean-value k-point, away from Γ, VASP relaxed eight defect structures with PBEsol, and then, with r²SCAN, the best at each charge that the defect held. A relaxation stops, often at its first step in the second functional, once it is predicted to gain under 4 meV more in the first or 8 meV in the second, and that gain is counted. One that runs out of steps may have up to 50 meV left. The size correction (after Kumagai and Oba) uses a static permittivity of 23.", "Br₂ is taken as no richer than at 1000 K and 1 bar, and all else is at 0 K.", "Only the nearest neighbours are listed, so longer bonds may be left out."], "caution": "Some of these results are doubtful; see the notes after them.", "structure": {"cell": {"a": 6.448}, "sites": [["Ir", "4a", 0.0021, 0.0021, 0.0021], ["Sb", "4a", 0.6268, 0.6268, 0.6268], ["Te", "4a", 0.3749, 0.3749, 0.3749]], "relaxed_in": "r²SCAN", "starting_structure": "a calculated one from the Materials Project"}, "values": {"host_band_gap_eV": 1.26, "stable_charges": [1, 0], "further_charges_may_be_stable": true, "transition_levels": [{"charges": "+1/0", "above_valence_band_eV": 1.23, "below_conduction_band_eV": 0.03, "kind": "shallow donor"}], "formation_energy_with_fermi_level_at_valence_band_top_eV": {"+1": 0.61, "0": 1.84}, "formation_energy_with_fermi_level_in_mid_gap_eV": 1.24, "growth_for_these_energies": {"favours_the_defect": "most", "chemical_potentials_from_elements_at_0_K_eV": {"Br": -1.08, "Te": -0.79}, "in_equilibrium_with": ["Br₂ gas at 1000 K and 1 bar", "elemental Ir", "solid IrSb₂ from the Materials Project"]}}, "ground_state": {"method": "r²SCAN", "program": "our DFT code", "energy_above_hull_meV_per_atom": 0, "magnetic_order": "none"}, "notes_on_the_results": {"notes": ["Aligned by the mean electrostatic potential, HSE06's valence-band top lies 0.24 eV below r²SCAN's, and its conduction-band bottom 0.09 eV above r²SCAN's, whose gap is 0.93 eV with the supercell's settings. These values leave out spin–orbit coupling, which narrows the ground state's gap by 0.03 eV. Unless it is said below, a deep level stays put while those edges move, so its depth changes by that edge's shift.", "The level (+1/0) is shallow: no deeper state of its electron was found by a search that began in PBEsol, and a hydrogen-like model with a calculated band mass of 1.1 free-electron masses binds it by roughly 0.028 eV.", "At a charge of +1, it has 3 Ir at 2.70 to 2.72 Å and 1 Sb at 2.88 Å, where Te had 3 Ir at 2.69 Å and 1 Sb at 2.81 Å.", "This method can miss carriers that trap themselves on low-spin Co in its oxides, so it may miss one on Ir here, and a shallow level may in truth be deep. At a charge of −1 the extra electrons spread widely from each of the search's usual starting structures that settled in PBEsol, whose conduction band lies too low. So four distorted starting structures were relaxed again at a k-point where that band lies 0.11 eV higher. None gave a settled structure with those electrons localised in the gap. A DX centre isn't ruled out.", "Another form of this crystal is 4 meV per atom lower, so this one may be unstable to a distortion that this supercell can't hold.", "The remaining notes are on the crystal's structure and ground state.", "Without spin–orbit coupling, a narrow gap in r²SCAN of a compound of Sb, Te, Hg or Tl can be too wide as well as too narrow."]}, "run_times": {"this_property": ["Our DFT code, r²SCAN single point (12 atoms, 32 k-points): 9 s on 4 vCPUs (AMD EPYC).", "Our DFT code, HSE06 single point with band energies (12 atoms, 54 k-points, bands at 3 k-points): 92 s on 16 vCPUs (AMD EPYC).", "Our DFT code, r²SCAN single point with band energies (12 atoms, 5×5×5 k-mesh, bands at 4 k-points): 13 s on 4 vCPUs (AMD EPYC).", "Our DFT code, r²SCAN DFPT Γ-point phonons, permittivity and Born charges with their ground state (12 atoms, 5×5×5 k-mesh, further k-points of its own for the field's response): 53 s on 16 vCPUs (AMD EPYC).", "pydefect, finite-size charge corrections, 7 runs: 2 to 3 s each on 4 vCPUs (AMD EPYC), summing to 20 s.", "Its runs, timed or not, include those on the perfect crystal, and any on an element, but not those behind its hull of competing phases."]}}